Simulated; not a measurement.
{"formula": "VNiB", "space_group": "Cmcm", "property": "orbital make-up of the electronic states", "method": {"name": "r²SCAN, with Löwdin's projections of the states", "program": "our DFT code", "known_error": "In our tests on 61 crystals, our DFT code and VASP agreed within 0.05 eV on a centre and 1 point on a share nine times in ten, but another choice of orbitals often changes a share by 10 to 60% of itself, and typically moves a centre by 0.1 eV, or by 0.3 for an early metal's d and 0.7 for a metal's p."}, "notes": ["Our DFT code projects the states on free atoms' orbitals, made orthogonal by Löwdin's method, and our own script averages over energy, so counts and shares are approximate.", "A shell's centre is the mean energy of the middle 80% of its filled states, over all its element's atoms, and its marks are the means around their 10% and 90% points. Its count includes its share of the bonds, so a formally empty shell has one too.", "Energies are from the Fermi level, and states are counted down to −12 eV, or −17 for V 3d and B 2p. A shell may have gaps between its marks, so its centre is a mean and needn't be a level. Weight in a distant band can pull a mark far out, and the centre too.", "Densities of states are of both spins, and are converged to about 5%, except beside narrow peaks and in dips. Those at the Fermi level are averaged over about 0.1 eV, so beside a steep edge they take in its tail.", "The rest of the states lies in shells that aren't named, such as most elements' outer s, or in no orbital, as between the atoms. Most metals' empty p shells aren't projected on, so their neighbours' counts and shares take in part of that weight."], "structure": {"cell": {"a": 3.043, "b": 12.727, "c": 2.934}, "sites": [["V", "4c", 0, 0.0939, 0.25], ["Ni", "4c", 0, 0.298, 0.25], ["B", "4c", 0, 0.4635, 0.25]], "relaxed_in": "r²SCAN", "starting_structure": "a calculated one, made by putting other elements into a structure from the Materials Project or the Crystallography Open Database and relaxing it with the learned potential PET-OMat"}, "values": {"filled_shells": {"V 3d": {"electrons_per_atom": 3.9, "centre_eV": -2.68, "lower_mark_eV": -6.0, "upper_mark_eV": -0.5}, "Ni 3d": {"electrons_per_atom": 8.8, "centre_eV": -2.13, "lower_mark_eV": -3.8, "upper_mark_eV": -0.7}, "B 2p": {"electrons_per_atom": 2.7, "centre_eV": -4.95, "lower_mark_eV": -9.2, "upper_mark_eV": -2.1}}, "states_at_the_fermi_level_per_eV_per_atom": 0.61, "mean_states_per_eV_per_atom_in_ranges_from_the_fermi_level": {"−1.5 to 0 eV": 0.99, "−0.3 to 0 eV": 0.62, "0 to 0.3 eV": 0.51, "0 to 1.5 eV": 0.72}, "shares_at_the_fermi_level_percent": {"V 3d": 53, "Ni 3d": 37, "B 2p": 3, "the rest": 6}, "states_at_the_fermi_level_per_eV_per_atom_of_its_element": {"V 3d": 0.98, "Ni 3d": 0.68, "B 2p": 0.062}}, "ground_state": {"method": "r²SCAN", "program": "our DFT code", "energy_above_hull_meV_per_atom": 43, "magnetic_order": "none"}, "notes_on_the_results": {"notes": ["Within 1.5 eV of the Fermi level the density of states, per eV and atom and averaged over about 0.1 eV, is highest (1.76) at −0.90 eV. It stays above half of that from −1.28 to −0.53 eV. Within 1.5 eV of the Fermi level it is lowest (0.47) at +0.15 eV."]}, "run_times": {"this_property": ["Our DFT code, r²SCAN single point with density of states (6 atoms, 12×12×12 k-mesh, 22×22×22 k-mesh for the density of states): 14 s on 16 vCPUs (AMD EPYC)."]}}